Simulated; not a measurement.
{"formula": "Cs4Ce3AgS8", "space_group": "R-3m", "property": "magnetic ground state among collinear orders", "method": {"name": "r²SCAN+rVV10", "program": "dft", "known_error": "On compounds of Ce, Yb and the actinides in our tests, it told rightly whether a magnet has a net moment or is an antiferromagnet in 29 of 41, and gave moments to 30 of 43 that have no magnetic order. Its competing phases and elements may have used any of our builds. Put on one zero, their energies agreed within 0.13 meV per atom in nine of ten, but about one magnetic run in fifty ended in another state."}, "notes": ["The moments are spins alone, and a site's is that within a sphere whose radius is about 0.4 of its atom's shortest bond.", "The polarisation is averaged over about 0.1 eV.", "r²SCAN leaves the 4f electron of trivalent Ce at the Fermi level, which can make an insulator a metal. A partly filled 4f shell has several states in r²SCAN, and a calculation can end in one that is up to 0.1 eV per atom above the lowest.", "r²SCAN+rVV10 can give a metal moments that are too large, or that the real one lacks, and can choose the wrong order.", "The moment on Ce is the spin alone, without the orbital moment, which opposes the spin and is usually larger."], "caution": "Some of these results are doubtful; see the notes after them.", "values": {"magnetic_order": "ferromagnetic", "kind_of_order_is_decided_in_this_method": false, "net_moment_μB_per_formula_unit": 1.0, "magnetisation_T": 0.025, "site_moments_μB": {"Ce": 0.4}, "spin_polarisation_at_fermi_level_percent": 100, "whole_band_gap_of_the_insulating_spin_eV": 1.02, "list_of_orders": [{"order": "spins opposed in none of the Ce–Ce pairs at 4.13 Å and all at 8.35 Å", "energy_meV_per_magnetic_atom": 0.0}, {"order": "parallel spins", "energy_meV_per_magnetic_atom": 0}, {"order": "spins opposed in 2/3 of the Ce–Ce pairs at 4.13 Å and 2/3 at 8.35 Å", "energy_meV_per_magnetic_atom": 1.5}, {"order": "spins opposed in 2/3 of the Ce–Ce pairs at 4.13 Å and 1/3 at 8.35 Å", "energy_meV_per_magnetic_atom": 1.5}]}, "structure": {"cell": {"a": 8.269, "c": 24.013}, "sites": [["Cs", "3a", 0, 0, 0], ["Cs", "9e", 0.5, 0, 0], ["Ag", "3b", 0, 0, 0.5], ["Ce", "9d", 0.5, 0, 0.5], ["S", "6c", 0, 0, 0.2293], ["S", "18h", 0.16, 0.84, 0.1055]], "relaxed_in": "r²SCAN+rVV10", "starting_structure": "a calculated one from the Alexandria database"}, "ground_state": {"method": "r²SCAN+rVV10", "program": "dft", "energy_above_hull_meV_per_atom": 63}, "notes_on_the_results": {"notes": ["By their coarse meshes of k-points, the list's energies can be several meV off.", "The magnetic order is undecided, since the lowest states are too close to rank with confidence. One of them has opposed spins and no net moment, and the values are for another.", "This is the lowest state found from five collinear starts. The list's distances and energies, per Ce, are from rougher runs with fewer k-points, on the structure relaxed from parallel spins. With the full k-points, and relaxed only where that promised a gain, the best other state lies within 0.1 meV per Ce of it. The list leaves out the state without moments, which lies at +88.", "The ground state's Fermi level lies less than 0.1 eV below a gap of about 0.4 eV, with 2 holes between them for every 16 atoms. It is a half-metal, with its gap in the minority spin."]}}